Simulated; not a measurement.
{"formula": "BaSrSeF2", "space_group": "P4mm", "property": "orbital make-up of the electronic states", "method": {"name": "r²SCAN+rVV10, with Löwdin's projections of the states", "program": "our DFT code", "known_error": "In our tests on 61 crystals, our DFT code and VASP agreed within 0.05 eV on a centre and 1 point on a share nine times in ten, but another choice of orbitals often changes a share by 10 to 60% of itself, and typically moves a centre by 0.1 eV, or by 0.3 for an early metal's d and 0.7 for a metal's p."}, "notes": ["Our DFT code projects the states on free atoms' orbitals, made orthogonal by Löwdin's method, and our own script averages over energy, so counts and shares are approximate.", "A shell's centre is the mean energy of the middle 80% of its filled states, over all its element's atoms, and its marks are the means around their 10% and 90% points. Its count includes its share of the bonds, so a formally empty shell has one too.", "What a shell has below the lowest energy that is counted, as in the 2s bands of N, O and F, is left out, so its count can be short.", "Energies are from the valence-band top, and states are counted down to −12 eV, or −17 for Ba 5p. A shell may have gaps between its marks, so its centre is a mean and needn't be a level. Weight in a distant band can pull a mark far out, and the centre too.", "The shares of the highest filled and the lowest empty state are means over any states that are degenerate with them. Those within 0.3 eV can differ, since a flatter band nearby can outweigh that state.", "The empty d shells of Ba and Sr are projected on for the shares, and not for the counts.", "The d shells of Ba and Sr are wide enough to take in part of the neighbours' states, so their weight in the filled states can be too high.", "These states are calculated without spin–orbit coupling, which would split Ba 5p and Se 4p.", "The remaining notes are on the crystal's structure and ground state.", "The gap in r²SCAN+rVV10 is typically 20 to 30% too narrow, by our tests."], "caution": "Some of these results are doubtful; see the notes after them.", "structure": {"cell": {"a": 4.482, "c": 6.491}, "sites": [["Ba", "1a", 0, 0, 0], ["Sr", "1b", 0.5, 0.5, 0.3863], ["Se", "1b", 0.5, 0.5, 0.8443], ["F", "2c", 0.5, 0, 0.2676]], "relaxed_in": "r²SCAN+rVV10", "starting_structure": "a calculated one from the Alexandria database"}, "values": {"filled_shells": {"Ba 5p": {"electrons_per_atom": 6.0, "centre_eV": -12.16, "lower_mark_eV": -12.4, "upper_mark_eV": -11.4}, "Se 4p": {"electrons_per_atom": 5.4, "centre_eV": -0.73, "lower_mark_eV": -1.2, "upper_mark_eV": -0.3}, "F 2p": {"electrons_per_atom": 5.8, "centre_eV": -4.9, "lower_mark_eV": -5.3, "upper_mark_eV": -4.6}}, "shares_within_0.3_eV_of_the_valence_band_top_percent": {"Se 4p": 86, "Ba 5d": 8, "Sr 4d": 2, "F 2p": 1, "the rest": 3}, "shares_within_0.3_eV_of_the_conduction_band_bottom_percent": {"Ba 5d": 16, "Se 4p": 6, "Sr 4d": 5, "F 2p": 2, "the rest": 71}, "shares_of_the_highest_filled_state_percent": {"Se 4p": 92, "Ba 5d": 4, "Sr 4d": 1, "the rest": 3}, "shares_of_the_lowest_empty_state_percent": {"Ba 5d": 12, "Se 4p": 4, "Sr 4d": 3, "F 2p": 1, "the rest": 80}}, "ground_state": {"method": "r²SCAN+rVV10", "program": "our DFT code", "energy_above_hull_meV_per_atom": 124, "magnetic_order": "none"}, "notes_on_the_results": {"notes": ["The highest energy at which Ba 5p holds most of the states is −11.94 eV, and the next band begins 1.05 eV above that.", "The rest of the states lies in shells that aren't named, such as most elements' outer s, or in no orbital, as between the atoms. At the conduction-band bottom it is so large that the named shells are a poor description. Most metals' empty p shells aren't projected on, so their neighbours' counts and shares take in part of that weight."]}, "run_times": {"this_property": ["Our DFT code, r²SCAN+rVV10 single point with density of states, 2 runs (5 atoms, 144 k-points, 1,521-point k-mesh for the density of states): 11 to 12 s each on 16 vCPUs (AMD EPYC).", "Of these, the runs added for the analysis of the shells (methods run: r²SCAN+rVV10) used 2.9 vCPU-minutes.", "Of these, the runs added for the analysis of the band edges (methods run: r²SCAN+rVV10) used 3.2 vCPU-minutes.", "A calculation may also rest on runs that weren't added for it."]}}